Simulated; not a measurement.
{"formula": "KCaHF2", "space_group": "P4/mmm", "property": "effective masses", "method": {"name": "r²SCAN without spin–orbit coupling or phonons, as the bare bands' conductivity masses, averaged over each edge's carriers at 300 K", "program": "The DFT code and BoltzTraP2 26.3.1", "known_error": "In our tests against HSE06 with spin–orbit coupling, r²SCAN's mean masses were 8% off for the electrons of 12 semiconductors and 13% off for the holes of nine, which were mostly too light."}, "notes": ["A carrier's mass is the harmonic mean over directions.", "The distance to the next band is the least at one k-point, among the states within 0.1 eV of the edge.", "The remaining notes are on the crystal's structure and ground state.", "The gap in r²SCAN is typically 20 to 30% too narrow, by our tests."], "values": {"electron_mass_mₑ": 0.88, "electron_masses_by_direction_mₑ": {"in the ab plane": 0.7, "along c": 1.8}, "electron_density_of_states_mass_mₑ": 1.5, "effective_density_of_conduction_states_at_300_K_per_cm3": 4.4e+19, "conduction_bottom_at": "X", "distance_to_the_next_conduction_band_eV": 1.75, "hole_mass_mₑ": 1.4, "hole_masses_by_direction_mₑ": {"in the ab plane": 5.3, "along c": 0.57}, "hole_density_of_states_mass_mₑ": 3.5, "effective_density_of_valence_states_at_300_K_per_cm3": 1.7e+20, "valence_top_at": "R", "distance_to_the_next_valence_band_eV": "over 3"}, "structure": {"cell": {"a": 4.423, "c": 4.41}, "sites": [["K", "1a", 0, 0, 0], ["Ca", "1d", 0.5, 0.5, 0.5], ["H", "1c", 0.5, 0.5, 0], ["F", "2e", 0, 0.5, 0.5]], "relaxed_in": "r²SCAN", "starting_structure": "a calculated one from the Alexandria database"}, "ground_state": {"method": "r²SCAN", "program": "dft", "energy_above_hull_meV_per_atom": 40, "magnetic_order": "none"}, "notes_on_the_results": {"notes": ["Holes, whose edge lies at R: 5.26 mₑ in the ab plane and 0.57 along c, with a harmonic mean of 1.40. Their density-of-states mass, with all bands and valleys, is 3.51 mₑ. At the edge's own wavevector, the next band lies 3.40 eV lower. Among the states within 0.1 eV of the edge, that vertical distance falls to about 3.12 eV."]}, "run_times": {"this_property": ["r²SCAN single point with band energies, 5 runs (5 atoms, 5×5×5 k-mesh): from 4 s (bands at 230 k-points) to 9 s (bands at 320 k-points) on 4 vCPUs, summing to 35 s.", "BoltzTraP2, band interpolation and Boltzmann transport (5 atoms, 2 bands, 511 irreducible k-points): 8 s on 4 vCPUs (AMD EPYC).", "Together these used 2.9 vCPU-minutes."]}}